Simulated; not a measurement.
{"material": "amorphous Si₀.₇Mg₀.₃O₁.₇ on 4H-SiC", "family": "amorphous insulators on GaN and silicon carbide", "design": {"channel": "4H-SiC", "host": "Si", "guest": "Mg", "share": 0.3, "nitrogen": 0}, "what": "one cell of amorphous Si₀.₇Mg₀.₃O₁.₇", "formula": "Mg13O75Si31", "method": "Quenched from the melt with the learned potential PET-MAD, which also gave the vibrations, and relaxed with its cell in r²SCAN (our DFT code). The gap with vibrations is from one snapshot, so its difference from the gap at rest is noisy. A gap is at Γ. It passes over one filled level for every 20 anions, and up to as many empty ones that are spread over fewer than ten atoms. The optical permittivity is from r²SCAN in VASP.", "check_against_measurements": {"summary": "Barriers for holes were compared with 18 photoemission values from three groups, mostly of simple oxides on GaN. A change of insulator within one group's values was 0.63 eV off, against 1.03 eV for predicting no change, but among the metal oxides alone it was hardly better than predicting no change. Barriers for electrons failed the same check (1.6 eV off, no better than no change), and oxynitrides, the interface's own dipole and the other properties are unchecked.", "properties": {"barrier for holes": {"bar": "missed, with an error in a change of 0.63 eV, where 0.5 was allowed and predicting no change gives 1.03", "least_change_taken_as_resolved": "0.65 eV"}}, "failed": {"barrier for electrons": "an error in a change of 1.63 eV, against a bar of 0.50 and 1.60 for predicting no change"}}, "known_limit": "Against 12 measured cases on GaN and SiC, ten of this method's conduction edges were within about 0.8 eV, as often high as low. MgO's was about 3 eV too low, and that of an oxide of Al and Ti 1.5 eV too high. So a change in the barrier for electrons between insulators was no better than predicting none.", "caveats": ["By our own rule, a cell is partly crystallised if its cations' strongest Bragg peak is over half a perfect crystal's. Glassy ones have 0.15 to 0.4 of it, and some lie between.", "The hybrid's gaps of these glasses can miss those of real films by about 2 eV either way. Silica's is 9.9 eV against a measured 8.9 (Afanas'ev and Stesmans, 2000), and MgO's barriers on GaN are 2.3 eV for holes and 0.1 for electrons, against a measured 1.2 and 2.8 (Supardan and colleagues, 2019)."], "quench_ps": 14.1, "partly_crystallised": false, "density_g_cm3": 2.362, "optical_permittivity_zz": 2.228, "gap_ev": {"r2scan": 4.793, "hse06": 5.897, "dielectric_dependent_pbe0": 8.664, "dielectric_dependent_pbe0_with_vibrations": 8.506}, "cations": {"Mg": {"anions_around": 4.385, "median_bond_angstrom": 2.02}, "Si": {"anions_around": 4.0, "median_bond_angstrom": 1.628}}, "largest_force_left_ev_angstrom": 0.051, "structure_from_learned_potential": {"lattice_angstrom": [[11.931, 0.0, 0.0], [0.0, 11.931, 0.0], [0.0, 0.0, 11.931]], "sites_fractional": [["Mg", 0.5837, 0.0792, 0.5833], ["O", 0.3438, 0.6796, 0.0627], ["Mg", 0.479, 0.8724, 0.3805], ["O", 0.1894, 0.3588, 0.7496], ["O", 0.588, 0.0088, 0.4264], ["O", 0.25, 0.9126, 0.7725], ["O", 0.9572, 0.412, 0.1856], ["Si", 0.6591, 0.3018, 0.0959], ["O", 0.3031, 0.1595, 0.4911], ["Mg", 0.4502, 0.6656, 0.8943], ["O", 0.0525, 0.5354, 0.7464], ["O", 0.8921, 0.4804, 0.4739], ["O", 0.4012, 0.2249, 0.1804], ["O", 0.1404, 0.6328, 0.0014], ["Si", 0.2744, 0.931, 0.2543], ["O", 0.6457, 0.9739, 0.9509], ["O", 0.4866, 0.2098, 0.6159], ["O", 0.2019, 0.8511, 0.0146], ["O", 0.8441, 0.1194, 0.7918], ["O", 0.8038, 0.0819, 0.4317], ["O", 0.7858, 0.5156, 0.276], ["O", 0.7601, 0.9286, 0.2894], ["O", 0.7573, 0.5346, 0.6899], ["O", 0.5261, 0.7804, 0.5405], ["O", 0.9266, 0.2723, 0.4349], ["Mg", 0.455, 0.7713, 0.1415], ["Si", 0.0675, 0.3817, 0.1109], ["O", 0.761, 0.3891, 0.0917], ["Mg", 0.5432, 0.3612, 0.5129], ["Si", 0.7857, 0.6369, 0.6056], ["Si", 0.9347, 0.0419, 0.7147], ["O", 0.2502, 0.3113, 0.3437], ["Si", 0.0968, 0.9075, 0.0868], ["O", 0.3232, 0.0242, 0.1657], ["O", 0.6079, 0.9447, 0.6662], ["O", 0.6227, 0.4653, 0.8603], ["Si", 0.3387, 0.2749, 0.4379], ["Si", 0.2437, 0.7819, 0.7423], ["O", 0.5533, 0.3392, 0.0188], ["O", 0.0933, 0.039, 0.0479], ["O", 0.7223, 0.8254, 0.0986], ["Si", 0.6444, 0.8418, 0.593], ["Mg", 0.7714, 0.2407, 0.4648], ["O", 0.1476, 0.9049, 0.2168], ["Si", 0.4468, 0.6957, 0.6215], ["O", 0.1878, 0.9903, 0.581], ["O", 0.7359, 0.6107, 0.4812], ["O", 0.5739, 0.8029, 0.2602], ["Si", 0.7504, 0.2014, 0.7404], ["O", 0.1179, 0.7427, 0.7074], ["Mg", 0.8636, 0.7487, 0.0318], ["O", 0.4226, 0.5879, 0.536], ["O", 0.4747, 0.1001, 0.0152], ["O", 0.2927, 0.9738, 0.3849], ["Mg", 0.2656, 0.2502, 0.8471], ["Si", 0.1837, 0.016, 0.7156], ["Si", 0.3137, 0.5126, 0.5104], ["Si", 0.1272, 0.1643, 0.0155], ["Si", 0.5281, 0.2669, 0.7283], ["Si", 0.7224, 0.9773, 0.4109], ["O", 0.106, 0.0928, 0.4009], ["O", 0.05, 0.3756, 0.5914], ["Si", 0.4718, 0.3231, 0.2403], ["Si", 0.0098, 0.6642, 0.7292], ["Mg", 0.3283, 0.516, 0.0969], ["O", 0.9766, 0.137, 0.6255], ["O", 0.0768, 0.4335, 0.3798], ["O", 0.597, 0.9955, 0.1601], ["O", 0.4231, 0.4425, 0.2099], ["O", 0.7846, 0.3338, 0.7653], ["O", 0.0574, 0.0134, 0.7722], ["O", 0.3247, 0.7548, 0.6369], ["O", 0.3628, 0.83, 0.2602], ["O", 0.4984, 0.6621, 0.7378], ["O", 0.7316, 0.8673, 0.4918], ["O", 0.2345, 0.1378, 0.7347], ["O", 0.917, 0.6718, 0.6263], ["O", 0.6913, 0.3908, 0.4427], ["O", 0.4209, 0.5048, 0.9508], ["Si", 0.1947, 0.4319, 0.3175], ["O", 0.5346, 0.7782, 0.9901], ["Si", 0.6945, 0.4345, 0.7493], ["Si", 0.8442, 0.4814, 0.1539], ["Si", 0.5088, 0.4117, 0.9157], ["O", 0.9825, 0.8448, 0.0708], ["O", 0.4441, 0.3196, 0.8259], ["Si", 0.7725, 0.4969, 0.4104], ["Si", 0.6032, 0.0645, 0.0425], ["O", 0.716, 0.7426, 0.6593], ["O", 0.0945, 0.2481, 0.1189], ["O", 0.8727, 0.5844, 0.0703], ["O", 0.1789, 0.4468, 0.182], ["O", 0.4644, 0.2865, 0.3783], ["O", 0.2705, 0.527, 0.3819], ["O", 0.2716, 0.1741, 0.0067], ["O", 0.6059, 0.3025, 0.2214], ["O", 0.8761, 0.9286, 0.6835], ["Mg", 0.9648, 0.1149, 0.4625], ["Si", 0.665, 0.8851, 0.2067], ["O", 0.9441, 0.6935, 0.843], ["O", 0.6849, 0.1735, 0.0564], ["Si", 0.1317, 0.4503, 0.6748], ["O", 0.748, 0.7797, 0.9025], ["Si", 0.6545, 0.8388, 0.9748], ["O", 0.0984, 0.211, 0.8953], ["Si", 0.988, 0.3851, 0.4684], ["Mg", 0.0052, 0.567, 0.9514], ["Si", 0.2141, 0.0553, 0.4642], ["Mg", 0.8302, 0.8079, 0.7723], ["O", 0.2137, 0.5294, 0.5991], ["O", 0.6225, 0.1961, 0.7978], ["O", 0.3597, 0.3818, 0.5259], ["O", 0.0596, 0.4233, 0.9877], ["Mg", 0.0809, 0.2239, 0.7313], ["O", 0.718, 0.1857, 0.6094], ["O", 0.2893, 0.7194, 0.8573], ["Si", 0.2345, 0.7224, 0.9901], ["Si", 0.3676, 0.1281, 0.0941], ["O", 0.59, 0.3829, 0.6723]]}, "structure_after_r2scan": {"lattice_angstrom": [[11.919, -0.224, -0.21], [-0.224, 11.947, 0.283], [-0.21, 0.283, 11.799]], "sites_fractional": [["Mg", 0.5821, 0.074, 0.5902], ["O", 0.3521, 0.6813, 0.0616], ["Mg", 0.4892, 0.8651, 0.3869], ["O", 0.1999, 0.37, 0.7541], ["O", 0.5877, 0.0095, 0.43], ["O", 0.2585, 0.9217, 0.7646], ["O", 0.9515, 0.3985, 0.189], ["Si", 0.6513, 0.302, 0.101], ["O", 0.2992, 0.1568, 0.4885], ["Mg", 0.4542, 0.6693, 0.8974], ["O", 0.0605, 0.5405, 0.7325], ["O", 0.8968, 0.4824, 0.4804], ["O", 0.4004, 0.2119, 0.1858], ["O", 0.1575, 0.6171, 0.9985], ["Si", 0.2747, 0.9236, 0.2575], ["O", 0.646, 0.983, 0.952], ["O", 0.4875, 0.2048, 0.6183], ["O", 0.2005, 0.8451, 0.0085], ["O", 0.8482, 0.1163, 0.7995], ["O", 0.8036, 0.0899, 0.4383], ["O", 0.7902, 0.5123, 0.2784], ["O", 0.7572, 0.9444, 0.2926], ["O", 0.7667, 0.5314, 0.6918], ["O", 0.5316, 0.7821, 0.542], ["O", 0.9297, 0.2788, 0.4331], ["Mg", 0.4569, 0.7739, 0.1488], ["Si", 0.0548, 0.3744, 0.1063], ["O", 0.7537, 0.3921, 0.093], ["Mg", 0.5468, 0.3514, 0.5127], ["Si", 0.7891, 0.6378, 0.6041], ["Si", 0.933, 0.0421, 0.7205], ["O", 0.2381, 0.3141, 0.3455], ["Si", 0.1001, 0.899, 0.0812], ["O", 0.3208, 0.0134, 0.1593], ["O", 0.614, 0.937, 0.6745], ["O", 0.6259, 0.4629, 0.8598], ["Si", 0.3325, 0.2775, 0.4381], ["Si", 0.2502, 0.7917, 0.7354], ["O", 0.545, 0.3365, 0.0193], ["O", 0.0949, 0.0329, 0.0454], ["O", 0.7254, 0.8343, 0.1073], ["Si", 0.6515, 0.8407, 0.6], ["Mg", 0.7773, 0.2434, 0.4756], ["O", 0.1497, 0.8872, 0.2137], ["Si", 0.4474, 0.6982, 0.6226], ["O", 0.1719, 0.9928, 0.5766], ["O", 0.7379, 0.6088, 0.4786], ["O", 0.5801, 0.7965, 0.2699], ["Si", 0.7517, 0.198, 0.7509], ["O", 0.1225, 0.7521, 0.7004], ["Mg", 0.8532, 0.7473, 0.0529], ["O", 0.4232, 0.5955, 0.5344], ["O", 0.4686, 0.1015, 0.0106], ["O", 0.2811, 0.9727, 0.3844], ["Mg", 0.2692, 0.2493, 0.8428], ["Si", 0.1784, 0.0198, 0.7114], ["Si", 0.318, 0.5144, 0.5023], ["Si", 0.1229, 0.1624, 0.011], ["Si", 0.5303, 0.2616, 0.7317], ["Si", 0.7217, 0.985, 0.4155], ["O", 0.0991, 0.0957, 0.3879], ["O", 0.0577, 0.3734, 0.5927], ["Si", 0.4648, 0.3203, 0.2371], ["Si", 0.0157, 0.6668, 0.7199], ["Mg", 0.3153, 0.5146, 0.0806], ["O", 0.9741, 0.139, 0.6271], ["O", 0.0783, 0.4487, 0.3791], ["O", 0.5843, 0.9853, 0.1571], ["O", 0.4115, 0.4343, 0.1949], ["O", 0.7866, 0.3303, 0.7763], ["O", 0.0575, 0.0049, 0.7744], ["O", 0.3307, 0.7637, 0.6336], ["O", 0.3672, 0.8289, 0.2709], ["O", 0.4996, 0.6624, 0.7418], ["O", 0.7345, 0.8716, 0.4963], ["O", 0.2273, 0.1445, 0.7266], ["O", 0.9209, 0.6777, 0.6154], ["O", 0.6943, 0.388, 0.4483], ["O", 0.42, 0.5034, 0.9403], ["Si", 0.1908, 0.4364, 0.3117], ["O", 0.5392, 0.782, 0.9936], ["Si", 0.6994, 0.4309, 0.7536], ["Si", 0.8439, 0.4762, 0.1585], ["Si", 0.5067, 0.4123, 0.9106], ["O", 0.9858, 0.8324, 0.0625], ["O", 0.4456, 0.3159, 0.8217], ["Si", 0.7755, 0.4964, 0.4146], ["Si", 0.5966, 0.0656, 0.0419], ["O", 0.7214, 0.7362, 0.6626], ["O", 0.087, 0.2427, 0.1112], ["O", 0.8756, 0.5857, 0.0785], ["O", 0.1684, 0.4435, 0.1742], ["O", 0.4567, 0.2904, 0.3785], ["O", 0.2785, 0.5288, 0.3688], ["O", 0.2679, 0.1769, 0.0062], ["O", 0.5999, 0.3045, 0.2263], ["O", 0.8677, 0.9307, 0.6896], ["Mg", 0.9665, 0.1207, 0.4606], ["Si", 0.6646, 0.8868, 0.2126], ["O", 0.9511, 0.6879, 0.8341], ["O", 0.6779, 0.175, 0.0675], ["Si", 0.14, 0.4573, 0.6716], ["O", 0.7519, 0.7883, 0.9126], ["Si", 0.6582, 0.8477, 0.9779], ["O", 0.0947, 0.2107, 0.8872], ["Si", 0.9918, 0.3917, 0.4678], ["Mg", 0.0032, 0.5779, 0.9605], ["Si", 0.2058, 0.055, 0.4563], ["Mg", 0.8375, 0.8022, 0.7819], ["O", 0.2177, 0.5336, 0.5858], ["O", 0.6233, 0.1897, 0.8066], ["O", 0.3594, 0.3831, 0.5247], ["O", 0.0316, 0.4237, 0.9836], ["Mg", 0.0807, 0.2349, 0.7212], ["O", 0.7168, 0.185, 0.6181], ["O", 0.2946, 0.727, 0.8544], ["Si", 0.2413, 0.7216, 0.9858], ["Si", 0.3653, 0.124, 0.0923], ["O", 0.5946, 0.3785, 0.673]]}, "run_times": ["r²SCAN and HSE06 on the channel's crystal in our DFT code (8 atoms): 8 s on 16 vCPUs (Intel Xeon).", "melt, quench and vibrations of the glass with PET-MAD, 6 runs (119 atoms): 2,478 to 2,575 s each on 4 vCPUs (AMD EPYC).", "r²SCAN relaxation of the glass in our DFT code, 6 runs (119 atoms): 84 to 289 s each on 16 vCPUs (AMD EPYC).", "levels of the glass in our DFT code, once with HSE06 and twice with dielectric-dependent PBE0, 6 runs (119 atoms): 257 to 471 s each on 16 vCPUs (AMD EPYC, Intel Xeon).", "melt and quench of the insulator on the channel with PET-MAD, 10 runs (288 atoms): 910 to 1,775 s each on 16 vCPUs (AMD EPYC, Intel Xeon).", "r²SCAN relaxation of the stack in our DFT code, 10 runs (384 atoms): 166 to 439 s each on 16 vCPUs (AMD EPYC, Intel Xeon)."]}